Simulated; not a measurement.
{"formula": "Cu3TaSe3S", "space_group": "R3m", "property": "infrared spectrum", "method": {"name": "r²SCAN, from the harmonic vibrations at Γ and the Born charges", "program": "dft", "known_error": "In our tests of r²SCAN on 200 measured infrared and Raman lines of 41 crystals, half of the frequencies were within 1.6% and nine in ten within 7%, soft ones worst, but no intensity was compared with a measurement."}, "notes": ["By symmetry, the optical modes are 5A1 + 7E, seen in both Raman and infrared spectra; and 2A2, seen in neither.", "Only a few kinds of bond are examined in naming a mode's motion, so it may also stretch others.", "The lines are at their harmonic, transverse frequencies. Stability away from Γ wasn't calculated. Intensities are areas, averaged over directions and for a mole of the formula as it's written. A relative one has the largest as 100, and is null where symmetry forbids the line. Brackets give the direction of the field that is absorbed. Only the main shares of the kinetic energy are given.", "The values leave out spin–orbit coupling.", "The remaining notes are on the crystal's structure and ground state.", "r²SCAN puts Cu's and Ag's filled d levels too high, so such a compound's gap is typically 0.6 to 1.1 eV too narrow, and can close."], "caution": "Some of these results are doubtful; see the notes after them.", "values": {"infrared_active_lines": 12, "strongest_line_cm-1": 284, "its_intensity_km_per_mol": 118, "total_intensity_km_per_mol": 258, "highest_polar_longitudinal_frequency_cm-1": 411, "lines": [{"frequency_cm-1": 76, "symmetry": "A2", "relative_intensity": null, "raman_active": false, "kinetic_energy": "Cu 61%, Se 39%"}, {"frequency_cm-1": 79, "symmetry": "E (⊥ c)", "relative_intensity": 0, "raman_active": true, "kinetic_energy": "Cu 71%, Se 24%"}, {"frequency_cm-1": 120, "symmetry": "E (⊥ c)", "relative_intensity": 0, "raman_active": true, "kinetic_energy": "Cu 51%, Ta 33%, Se 15%"}, {"frequency_cm-1": 121, "symmetry": "A1 (∥ c)", "relative_intensity": 0, "raman_active": true, "kinetic_energy": "Ta 43%, Cu 42%"}, {"frequency_cm-1": 144, "symmetry": "E (⊥ c)", "relative_intensity": 1, "raman_active": true, "kinetic_energy": "Cu 60%, Se 35%"}, {"frequency_cm-1": 151, "symmetry": "A1 (∥ c)", "relative_intensity": 0, "raman_active": true, "kinetic_energy": "Cu 58%, Se 32%"}, {"frequency_cm-1": 164, "symmetry": "E (⊥ c)", "relative_intensity": 0, "raman_active": true, "kinetic_energy": "Se 74%, Cu 26%"}, {"frequency_cm-1": 167, "symmetry": "A2", "relative_intensity": null, "raman_active": false, "kinetic_energy": "Se 61%, Cu 39%"}, {"frequency_cm-1": 177, "symmetry": "A1 (∥ c)", "relative_intensity": 6, "raman_active": true, "kinetic_energy": "Cu 65%, Se 35%"}, {"frequency_cm-1": 179, "symmetry": "E (⊥ c)", "relative_intensity": 4, "raman_active": true, "kinetic_energy": "Se 55%, Cu 43%"}, {"frequency_cm-1": 259, "symmetry": "A1 (∥ c)", "relative_intensity": 9, "raman_active": true, "kinetic_energy": "Se 86%"}, {"frequency_cm-1": 261, "symmetry": "E (⊥ c)", "relative_intensity": 0, "raman_active": true, "kinetic_energy": "S 81%", "motion": "stretches Cu–S"}, {"frequency_cm-1": 284, "symmetry": "E (⊥ c)", "relative_intensity": 100, "raman_active": true, "kinetic_energy": "Se 54%, Ta 35%"}, {"frequency_cm-1": 404, "symmetry": "A1 (∥ c)", "relative_intensity": 98, "raman_active": true, "kinetic_energy": "S 86%", "motion": "stretches Ta–S"}]}, "structure": {"cell": {"a": 7.89, "c": 9.894}, "sites": [["Cu", "9b", 0.1637, 0.8363, 0], ["Ta", "3a", 0, 0, 0.1703], ["Se", "9b", 0.1689, 0.8311, 0.25], ["S", "3a", 0, 0, 0.9368]], "relaxed_in": "r²SCAN", "starting_structure": "a calculated one from the Materials Project"}, "ground_state": {"method": "r²SCAN", "program": "dft", "energy_above_hull_meV_per_atom": 0, "magnetic_order": "none"}, "notes_on_the_results": {"notes": ["The second strongest line, at 404 cm⁻¹, is 98% as strong as the strongest, so a small error could make them change places.", "The Born charges, as means over directions and each element's atoms, are 0.30 for Cu, 1.87 for Ta, −0.68 for Se and −0.74 for S. A line's dipole needn't follow from the mean Born charges, since their principal values run from −1.51 to −0.22 for Se and from −1.75 to −0.24 for S."]}, "run_times": {"this_property": ["r²SCAN DFPT Γ-point phonons, permittivity and Born charges with their ground state (8 atoms, 108 k-points, further k-points of its own for the field's response): 30 s on 16 vCPUs (AMD EPYC)."]}}